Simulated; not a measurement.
{"formula": "V6NiAu", "space_group": "Pm-3", "property": "Mössbauer parameters", "of": {"nucleus": "197Au"}, "method": {"name": "r²SCAN", "program": "dft", "known_error": "Those of linear gold(I) were 11 to 38% too small, and those of square-planar gold(III) up to 1.9 mm/s off, most of all where the measured one is near zero. These runs use the DFT code's usual PAW data, as the ground state did."}, "notes": ["The hyperfine field rests on the calculated magnetic order, leaves out its orbital and dipolar parts, which can be as large, and isn't given as a value. It has hardly been tested at this nucleus, and may be several times off.", "Spin–orbit coupling is left out, which can move the gradients at and beside Au. In our tests it moved some heavy elements' by next to nothing, and Bi's in Bi₂Se₃ by over half.", "The gradients are those of the magnetic state, whose order, uneven filling of the orbitals or slight distortion can give a site a gradient or an asymmetry that the structure's symmetry forbids.", "The line was fitted to shifts from −1.47 to +2.45 mm/s, so one outside that range may be further off.", "The remaining notes are on the crystal's structure and ground state.", "r²SCAN can give a metal moments that are too large, or that the real one lacks, and can choose the wrong order."], "structure": {"cell": {"a": 4.769}, "sites": [["V", "6f", 0.242, 0, 0.5], ["Ni", "1a", 0, 0, 0], ["Au", "1b", 0.5, 0.5, 0.5]], "relaxed_in": "r²SCAN", "starting_structure": "a calculated one from the Open Quantum Materials Database"}, "values": {"sites": {"Au": {"isomer_shift_mm_per_s": null, "quadrupole_splitting_mm_per_s": 0.01, "Vzz_1e21_V_per_m2": 0.086, "asymmetry": 0, "Vzz_axis": "along ⟨111⟩", "contact_hyperfine_field_T": null}}}, "ground_state": {"method": "r²SCAN", "program": "dft", "energy_above_hull_meV_per_atom": 32, "magnetic_order": "antiferromagnetic"}, "notes_on_the_results": {"notes": ["The parameters are for atoms at rest. Velocities are for the γ ray of 77.3 keV. The splitting has the sign of eQVzz, for the ground level's tabulated quadrupole moment Q of +547 mb (Stone, IAEA, INDC(NDS)-0833, 2021).", "At Au the isomer shift comes out as +6.70 mm/s.", "At Au the calculation gives a contact hyperfine field of zero.", "By Löwdin's projections in the DFT code, Au's d orbitals hold 9.41 electrons, and dxy + dx²−y² − (dxz + dyz)/2 − dz² is 0.00, with z along the axis of Vzz. These counts move charge from anions to cations, so they compare only between sites with like neighbours, and to about 0.03 electron. A positive imbalance makes Vzz more positive, but uneven p orbitals, which aren't counted, often outweigh it.", "The isomer shift is against a source in Pt, from the density at the nucleus by a straight line that is fitted to the measured shifts of 12 sites. It misses those by nearly a fifth of their range, so the shift isn't given as a value.", "The structure's symmetry would allow no gradient at Au, but the magnetic order, or a distortion too slight to be shown, breaks that symmetry."]}, "run_times": {"this_property": ["r²SCAN single point with electric field gradients (8 atoms, 3,456 k-points, spin-polarised): 3.9 min on 16 vCPUs (Intel Xeon).", "r²SCAN single point with electric field gradients on a coarser k-mesh as a check (8 atoms, 2,000 k-points, spin-polarised): 87 s on 16 vCPUs (Intel Xeon).", "r²SCAN single point (8 atoms, 864 k-points, spin-polarised): 75 s on 16 vCPUs (AMD EPYC).", "Together these used 1.8 vCPU-hours."]}}